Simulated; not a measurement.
{"material": "amorphous SiO₂/largely crystalline HfO₂ with an oxide layer of 50% La and 50% Lu, at 3.6×10¹⁴ cations/cm²", "family": "thinner and thicker dipole layers between amorphous silica and largely crystalline hafnia", "design": {"dopant": "Lu", "codopant": "La", "share": 50, "cations": 4}, "added_cations_1e14_per_cm2": {"La": 1.81, "Lu": 1.81}, "method": "Learned potentials made this structure. NEP89 quenched the two films, and PET-MAD relaxed them, and then, with every mass set to 25 u, melted the middle of the stack at 5000 K, held it at 3200 K for 4.5 ps, cooled it to 1400 K in 9 ps and then to 100 K, and relaxed it. r²SCAN at 500 eV (PAW, Γ point, dipole correction) then relaxed it for up to 12 steps, towards 0.12 eV/Å. Atoms tagged 0 stayed where the potentials put them, and those tagged 2 moved as one body. The undoped stacks' and crystalline oxides' values were calculated beforehand in the DFT code, with the same PAW files. A threshold shift is the vacuum step of a blank, which is the same stack with a layer of HfO₂, less this stack's. The blank's layer has as many cations as this one. What HSE06 adds to the blank is taken from a blank with eight. No cell was tested for whether bonds still join the silica to the hafnia.", "check_against_measurements": "At this dose the method failed its check. With La, Al and Y, mean shifts from the blank were 0.165 V off, where predicting no shift gives 0.166, though the three came out in the measured order. From the stack with no layer, which wasn't the check's zero, they were 0.05 V off. The measured values were interpolated or scaled from other doses, and the other elements and quantities are unchecked at this one. Measured with La alone, in other stacks: −55 mV for each 10¹⁴/cm² (Suarez-Segovia et al., IEEE Electron Device Letters), and −0.35 V from a cap of unknown dose (Sato et al., VLSI Symposium 2008). No measured shift was compared for Lu.", "limits": "There is no silicon channel, gate metal or fixed charge, and the layer was put at the interface by hand. The potentials have no explicit long-range electrostatics. PET-MAD's energies favour large dipoles more than r²SCAN's do, so it probably exaggerates differences between layers. The slab's free faces can set its gap. The melt's height is fixed by an assumed volume for each oxide, which the added thickness mostly repeats.", "note": "This is one small glass. Its step scatters from glass to glass by 0.6 to 1.2 V, depending on the layer, so only the mean of many is a prediction. A state's shares are as the DFT code divides it among the atoms, and another division would give other shares.", "zero_of_the_shifts": "The blank only adds HfO₂ to HfO₂, which should shift nothing, yet its vacuum step lies 0.21 ± 0.05 V from that of the stack with no layer, for an unknown cause. So the zero of these shifts is unsure by about that much, and those from the blank were mostly more negative than the measured ones.", "threshold_shift_of_all_cells_V": {"mean": -0.319, "standard_error": 0.07, "cells": 128, "mean_from_the_stack_with_no_layer": -0.106}, "r2SCAN": {"vacuum_step_hafnia_less_silica_eV": -0.651, "slab_gap_eV": 4.244, "highest_filled_state_shares": {"O": 0.96, "Si": 0.0, "Hf": 0.04, "La": 0.0, "Lu": 0.0}, "lowest_empty_state_shares": {"O": 0.46, "Si": 0.01, "Hf": 0.5, "La": 0.02, "Lu": 0.01}, "threshold_shift_V": -1.228, "largest_force_left_eV_per_angstrom": 0.112, "dopants": {"La": {"effective_coordination_number": 5.4, "oxygen_bond_angstrom": 2.457, "share_of_its_oxygens_on_Si": 0.54, "share_of_its_oxygens_on_Hf": 0.62}, "Lu": {"effective_coordination_number": 5.8, "oxygen_bond_angstrom": 2.268, "share_of_its_oxygens_on_Si": 0.69, "share_of_its_oxygens_on_Hf": 0.69}}, "Si_O_Si_bridges": 37, "oxygens_on_one_Si": 22, "O_O_bonds": 0}, "structure_from_the_learned_potentials": {"cell_angstrom": [10.5, 10.5, 28.0], "elements": "O Si Si O O Si Si O O Si O O O O O O Si Si O O O O O Si O O O O O Si O O Si Si Si O O O O O Si O Si O O Si O Si O O O O O O Si Si Si O Si O Si O O O O O Si Si Si O O O O O Hf O O O O O Hf O Hf O Hf O O O O Hf O O O O O Hf O Hf Hf O Hf O O Hf Hf O O O O Hf O O Hf O O Hf Hf O Hf Hf O Hf Hf O O O Hf O O O O Hf O Hf O O Hf Hf O O O O O O O O La O O Lu Lu La O O", "tags": "1000100101101101111100110000111110100111001011001001100111001011001001112222122121212212112222211222212112121122122112121111112121122112221111111111111111", "positions_angstrom": [[2.724, 2.166, 10.703], [0.858, 0.258, 6.654], [0.683, 7.931, 6.306], [0.767, 7.976, 7.936], [10.358, 0.214, 14.05], [5.648, 7.048, 6.56], [1.409, 3.101, 6.719], [4.937, 9.05, 11.787], [6.904, 7.275, 5.508], [1.981, 2.183, 12.15], [9.315, 8.634, 12.906], [8.52, 2.298, 8.181], [0.425, 1.973, 11.775], [5.84, 1.589, 13.003], [2.857, 6.079, 8.025], [1.985, 4.772, 10.274], [0.139, 6.304, 15.532], [7.048, 1.28, 12.034], [8.244, 6.032, 9.341], [2.264, 8.882, 9.896], [10.346, 3.455, 6.46], [1.143, 9.414, 5.772], [6.967, 4.548, 15.232], [10.244, 8.277, 11.631], [4.306, 6.373, 5.904], [8.108, 4.556, 6.96], [7.948, 8.412, 7.592], [8.141, 2.042, 5.708], [10.358, 10.383, 16.905], [7.852, 2.77, 9.58], [7.786, 5.394, 12.12], [2.82, 5.442, 18.411], [6.429, 9.068, 11.127], [8.178, 8.204, 5.972], [4.315, 6.672, 14.303], [1.36, 10.481, 8.176], [1.685, 6.778, 5.778], [3.94, 4.003, 9.156], [7.259, 7.692, 11.132], [1.248, 7.883, 12.108], [8.206, 0.493, 6.262], [6.148, 6.028, 7.708], [9.624, 2.932, 11.93], [6.993, 0.261, 7.356], [0.73, 6.144, 17.052], [1.376, 0.553, 14.393], [1.627, 2.932, 8.306], [8.802, 3.104, 6.785], [10.241, 9.176, 10.226], [5.395, 8.51, 7.29], [6.852, 3.969, 9.211], [9.114, 3.312, 10.451], [6.304, 9.49, 9.567], [9.749, 0.4, 6.776], [2.838, 5.842, 6.431], [2.526, 3.297, 9.588], [8.196, 6.38, 10.929], [9.786, 6.732, 11.226], [6.639, 9.308, 8.025], [1.596, 1.596, 6.086], [1.412, 4.93, 17.922], [2.412, 4.269, 6.146], [7.277, 10.171, 11.958], [7.016, 1.721, 10.461], [9.667, 7.594, 5.782], [8.064, 9.692, 5.267], [3.313, 5.5, 9.44], [0.899, 9.18, 9.027], [7.376, 5.182, 8.277], [3.206, 6.858, 13.106], [10.06, 4.142, 12.853], [3.989, 6.571, 10.375], [4.74, 6.527, 20.922], [4.41, 8.276, 22.733], [3.261, 10.027, 22.307], [7.218, 4.777, 22.687], [6.632, 2.526, 16.754], [9.663, 8.28, 22.73], [7.261, 10.03, 20.727], [0.207, 1.332, 19.106], [0.597, 1.277, 21.2], [4.635, 8.046, 15.179], [5.854, 4.776, 21.208], [1.233, 1.992, 15.176], [3.264, 3.026, 22.304], [1.966, 4.782, 22.683], [9.765, 2.687, 17.043], [7.267, 6.521, 20.725], [9.244, 5.661, 15.149], [6.206, 8.251, 16.573], [4.737, 3.027, 20.914], [4.736, 10.029, 20.922], [9.988, 6.53, 20.917], [1.965, 1.277, 22.673], [9.662, 4.782, 22.733], [4.06, 9.949, 18.779], [5.443, 4.803, 19.047], [8.517, 6.527, 22.31], [5.852, 1.279, 21.212], [9.66, 1.273, 22.728], [8.516, 3.028, 22.315], [5.469, 8.351, 19.088], [2.012, 3.031, 20.721], [1.054, 1.614, 17.269], [2.708, 3.759, 15.06], [7.267, 3.027, 20.729], [2.31, 3.56, 12.971], [9.988, 3.031, 20.925], [3.213, 8.18, 18.083], [9.424, 10.008, 18.723], [9.982, 10.027, 20.912], [7.221, 8.276, 22.679], [9.136, 3.088, 18.911], [2.012, 10.024, 20.72], [2.016, 6.526, 20.72], [6.76, 0.734, 17.535], [6.39, 4.474, 17.283], [4.406, 1.281, 22.733], [3.234, 8.073, 11.402], [3.264, 6.526, 22.308], [5.184, 10.024, 16.877], [9.105, 9.36, 14.806], [4.362, 6.559, 18.792], [7.547, 7.901, 15.096], [1.82, 3.63, 16.98], [2.375, 0.878, 13.063], [0.603, 4.781, 21.206], [1.247, 5.558, 14.602], [1.969, 8.279, 22.677], [3.961, 2.328, 15.265], [0.276, 8.583, 18.943], [8.515, 10.026, 22.309], [7.218, 1.281, 22.688], [7.524, 6.004, 14.031], [2.492, 0.306, 17.842], [4.408, 4.773, 22.728], [0.601, 8.28, 21.202], [5.85, 8.278, 21.208], [5.687, 6.456, 17.156], [5.43, 0.98, 19.017], [8.075, 4.548, 18.152], [0.023, 7.957, 15.492], [5.693, 6.391, 13.546], [7.746, 0.328, 15.414], [7.781, 9.319, 17.662], [3.893, 5.353, 15.188], [4.594, 0.35, 14.504], [0.341, 4.436, 19.03], [8.41, 2.051, 12.644], [1.166, 5.553, 12.496], [1.45, 8.778, 17.081], [8.493, 2.674, 15.12], [8.218, 1.264, 18.796], [2.245, 9.988, 15.206]]}, "structure_after_r2SCAN": {"cell_angstrom": [10.5, 10.5, 28.0], "elements": "O Si Si O O Si Si O O Si O O O O O O Si Si O O O O O Si O O O O O Si O O Si Si Si O O O O O Si O Si O O Si O Si O O O O O O Si Si Si O Si O Si O O O O O Si Si Si O O O O O Hf O O O O O Hf O Hf O Hf O O O O Hf O O O O O Hf O Hf Hf O Hf O O Hf Hf O O O O Hf O O Hf O O Hf Hf O Hf Hf O Hf Hf O O O Hf O O O O Hf O Hf O O Hf Hf O O O O O O O O La O O Lu Lu La O O", "tags": "1000100101101101111100110000111110100111001011001001100111001011001001112222122121212212112222211222212112121122122112121111112121122112221111111111111111", "positions_angstrom": [[3.058, 2.071, 10.459], [0.858, 0.258, 6.654], [0.683, 7.931, 6.306], [0.767, 7.976, 7.936], [10.703, -0.176, 13.655], [5.648, 7.048, 6.56], [1.409, 3.101, 6.719], [5.096, 9.035, 11.808], [6.904, 7.275, 5.508], [2.265, 2.051, 11.877], [9.395, 8.254, 12.934], [8.52, 2.298, 8.181], [0.714, 1.955, 11.42], [6.196, 1.543, 13.025], [2.857, 6.079, 8.025], [2.198, 4.691, 10.234], [0.513, 6.178, 15.333], [7.336, 1.192, 12.005], [8.353, 6.006, 9.233], [2.31, 8.867, 9.85], [10.346, 3.455, 6.46], [1.143, 9.414, 5.772], [7.305, 4.624, 15.022], [10.376, 8.173, 11.636], [4.306, 6.373, 5.904], [8.108, 4.556, 6.96], [7.948, 8.412, 7.592], [8.141, 2.042, 5.708], [10.744, 10.213, 16.58], [7.898, 2.796, 9.581], [8.046, 5.354, 11.995], [3.285, 5.225, 18.074], [6.573, 9.014, 11.098], [8.178, 8.204, 5.972], [4.621, 6.61, 14.123], [1.36, 10.481, 8.176], [1.685, 6.778, 5.778], [4.068, 4.019, 8.938], [7.401, 7.643, 11.001], [1.403, 7.785, 12.065], [8.206, 0.493, 6.262], [6.148, 6.028, 7.708], [9.888, 2.832, 11.738], [6.993, 0.261, 7.356], [1.152, 5.989, 16.827], [1.648, 0.36, 14.047], [1.627, 2.932, 8.306], [8.802, 3.104, 6.785], [10.31, 9.172, 10.286], [5.395, 8.51, 7.29], [6.852, 3.969, 9.211], [9.215, 3.332, 10.37], [6.325, 9.483, 9.566], [9.749, 0.4, 6.776], [2.838, 5.842, 6.431], [2.714, 3.256, 9.444], [8.388, 6.36, 10.811], [9.997, 6.678, 11.017], [6.639, 9.308, 8.025], [1.596, 1.596, 6.086], [1.857, 4.746, 17.613], [2.412, 4.269, 6.146], [7.503, 10.077, 11.89], [7.149, 1.701, 10.469], [9.667, 7.594, 5.782], [8.064, 9.692, 5.267], [3.454, 5.486, 9.371], [0.899, 9.18, 9.027], [7.376, 5.182, 8.277], [3.464, 6.83, 12.97], [10.322, 3.995, 12.725], [4.108, 6.588, 10.284], [5.308, 6.403, 20.615], [4.978, 8.152, 22.426], [3.829, 9.903, 22.0], [7.787, 4.653, 22.379], [6.988, 2.49, 16.486], [10.231, 8.156, 22.423], [7.829, 9.906, 20.42], [0.683, 1.187, 18.782], [1.166, 1.153, 20.893], [4.871, 7.938, 15.091], [6.422, 4.652, 20.901], [1.424, 1.807, 14.796], [3.832, 2.902, 21.997], [2.534, 4.658, 22.376], [10.189, 2.551, 16.766], [7.835, 6.397, 20.418], [9.599, 5.566, 14.951], [6.498, 8.139, 16.531], [5.305, 2.903, 20.606], [5.304, 9.906, 20.615], [10.556, 6.406, 20.61], [2.533, 1.153, 22.366], [10.23, 4.658, 22.426], [4.493, 9.895, 18.533], [5.908, 4.699, 18.824], [9.085, 6.403, 22.003], [6.42, 1.155, 20.904], [10.228, 1.149, 22.421], [9.084, 2.904, 22.008], [5.975, 8.232, 18.743], [2.58, 2.907, 20.413], [1.462, 1.442, 16.898], [3.067, 3.613, 14.75], [7.836, 2.904, 20.421], [2.598, 3.409, 12.714], [10.556, 2.907, 20.617], [3.658, 8.084, 17.91], [9.865, 9.89, 18.472], [10.55, 9.903, 20.605], [7.789, 8.153, 22.371], [9.6, 2.973, 18.636], [2.58, 9.9, 20.412], [2.584, 6.402, 20.413], [7.235, 0.686, 17.197], [6.807, 4.4, 17.048], [4.974, 1.158, 22.425], [3.359, 8.094, 11.333], [3.832, 6.402, 22.001], [5.601, 9.974, 16.627], [9.444, 9.293, 14.848], [4.724, 6.408, 18.581], [7.847, 7.889, 15.05], [2.194, 3.452, 16.651], [2.625, 0.693, 12.712], [1.171, 4.657, 20.898], [1.578, 5.377, 14.397], [2.537, 8.155, 22.37], [4.162, 2.09, 15.042], [0.748, 8.476, 18.65], [9.083, 9.902, 22.002], [7.786, 1.157, 22.38], [7.869, 6.13, 13.867], [2.925, 0.176, 17.541], [4.976, 4.649, 22.42], [1.17, 8.157, 20.895], [6.418, 8.154, 20.901], [5.952, 6.297, 16.916], [5.911, 0.875, 18.744], [8.538, 4.425, 17.854], [0.436, 7.815, 15.324], [6.026, 6.471, 13.368], [8.223, 0.382, 15.252], [8.247, 9.221, 17.364], [4.247, 5.196, 14.882], [4.893, 0.111, 14.294], [0.823, 4.283, 18.754], [8.776, 1.876, 12.5], [1.393, 5.451, 12.316], [1.922, 8.64, 16.807], [8.901, 2.839, 14.872], [8.677, 1.152, 18.492], [2.57, 9.878, 14.918]]}, "run_times": ["melt and quench of 2 cells with the learned potential PET-MAD, 64 runs (154 atoms): 2,233 to 4,545 s each on 4 vCPUs (AMD EPYC, Intel Xeon).", "r²SCAN relaxation, 128 runs (154 atoms): 103 to 852 s each on 16 vCPUs (AMD EPYC, Intel Xeon).", "HSE06 single point, 4 runs (154 atoms): 422 to 694 s each on 16 vCPUs (AMD EPYC)."]}